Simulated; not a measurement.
{"property": "binding of a point defect to a dislocation", "host": "AlAs", "host_structure": "zinc-blende", "dislocation": "30° Shockley partial", "burgers_vector": "1/6⟨112⟩, 2.32 Å long", "line": "⟨110⟩", "glide_plane": "{111}", "core": "Al core", "form": "glide set, with its core atoms paired along the line", "defect": "interstitial Zn", "series": ["Interstitials at the 30° Shockley partial (Al core) in AlAs, by defect", "Interstitial Zn at the dislocations of AlAs, by dislocation"], "definition": "The defect's energy in the perfect crystal less that at its best place found at the core, each over the same cell without it, so that a positive value means attraction. The defect is defined by the atoms added and removed, and may take any shape. The main value has the Fermi level at the middle of each method's own gap, and on each side the charge that HSE06 makes stable there, among those found. The cores' own bands keep their filling.", "cell": "A periodic cell of 576 atoms, 16.1 Å long along the line, has two straight dislocations of opposite sign, joined by a ribbon of intrinsic stacking fault. Each lies 19 Å from the nearest other, and the cell was strained to cancel its mean stress, except along the line. The two cores are chemically unlike, and can carry opposite charges, which shifts each one's electrostatic potential. One dislocation takes the defect.", "method": "Plane-wave PAW DFT in our DFT code, at 0 K, with no vibrations or spin–orbit coupling. Every run has a cutoff of 330 eV (the middle of its fade, and below the program's default for many elements), with our DFT code's larger frozen core for As, and Gaussian smearing of 0.01 eV. r²SCAN relaxed the structures, at its own lattice. The values in HSE06 and a dielectric-dependent r²SCAN hybrid (12.1% exact exchange, which is 1/ε∞ in r²SCAN) are single points on those. Each supercell's energy follows our DFT code's search for lower electronic states, magnetic ones included. The reference is a perfect supercell of 576 atoms with the same length along the line. Forces are under 0.02 eV/Å, at the k-point (¼, ¼, ¼). Charged cells have Kumagai and Oba's correction, with r²SCAN's static permittivity (a mean of 10.3), and the two cells are aligned by the potential at the atoms farthest from the cores. A charge counts only where our own test finds its carriers bound to the defect, and not spread through the cell or along a core. A carrier that only a hybrid's own relaxation would trap is missed.", "search": "At the core the learned potential PET-MAD made 96 relaxations, from unlike hollows and other places and from random leaps. At each charge of the main search another learned potential relaxed 76 starts. In 112 more in all, the interstitial had changed places with a near atom. DFT relaxed 20 structures: the lowest of those, and at other charges its own lowest and some with a bond opened. The perfect crystal was searched likewise, with 16 in DFT.", "known_errors": "This kind of calculation missed its small check against measurements. In Si, r²SCAN binds neutral O 44% and neutral B 90% more strongly than measured, and neutral Au 53% more weakly, though measurements average over sites. A weaker check of sites, mostly against images of nitride alloys, passed with 9 of 10: in eight cases in GaN, AlN and diamond (four from one experiment) r²SCAN puts the solute on the observed side of the core, as its size alone would, and in GaN it picks the dislocation that gathers more Al, but not the one that gathers more Mg. Binding energies in other hosts, and the charge levels, are unchecked. In 15 repeats, a cell with 1.8 times the atoms changed r²SCAN's binding by 0.025 eV (3%) on average, and by up to 0.08 eV (20%) for a charged dopant in GaAs. In 5, a longer line changed it by 0.016 eV (1%) on average. In 29 random cases, two searches from different seeds, one twice as wide and neither with exchanges of atoms, gave main values within 0.05 eV in 25. For a vacancy and an interstitial in SiC they differed by 0.6 and 0.7 eV (19 and 66%). In 6 cases the energy at some charge differed by over 0.1 eV, so the other charges and the levels are less sure. On 67 bindings in 14 semiconductors, r²SCAN in VASP differed by 0.024 eV (2%) on average, and at most by 0.18 eV (43%), for Cu in InP. That leaves out five in which VASP ended in another spin state, and those in which it gave no value. In 58 tests of r²SCAN, PBEsol and RPBE on small cells, these settings gave forces within 0.5% of those at 600 eV with the default cores.", "doubts": ["A charged defect's binding here includes the electrostatic potential of a charged line, which depends on the distance to the other core, and in a real crystal on its screening."], "charge": {"at_the_core": 2, "in_the_perfect_crystal": 2}, "binding_energy_eV": {"r²SCAN": 1.12, "HSE06": 1.17, "dielectric-dependent r²SCAN hybrid": 1.1}, "agreement": "All find attraction. They span 0.07 eV, or 6% of their mean size.", "by_charge": {"+2": {"r²SCAN at the core": "4 As + 3 Al at 2.65–3.31 Å, 0.0 μB", "r²SCAN in the perfect crystal": "4 As + 6 Al at 2.49–2.96 Å, 0.0 μB", "binding_eV": {"r²SCAN": 1.12, "HSE06": 1.17}}, "+1": {"r²SCAN at the core": "5 Al + 6 As at 2.78–3.45 Å, 1.0 μB", "r²SCAN in the perfect crystal": "4 Al + 6 As at 2.59–2.87 Å, 1.0 μB", "binding_eV": {"r²SCAN": 1.15, "HSE06": 1.24}}, "0": {"r²SCAN at the core": "5 Al + 4 As at 2.71–3.30 Å, 0.0 μB", "r²SCAN in the perfect crystal": "4 Al + 6 As at 2.54–2.90 Å, 0.0 μB", "binding_eV": {"r²SCAN": 0.94, "HSE06": 1.06}}, "−1": {"r²SCAN at the core": "not calculated", "r²SCAN in the perfect crystal": "3 As + 2 Al at 2.38–2.92 Å, 1.0 μB, and metastable, as freeing carriers to a band gains 0.62 eV"}, "−2": {"r²SCAN at the core": "changes the other dislocation's bonds, probably by passing carriers to it", "r²SCAN in the perfect crystal": "3 As + 4 Al at 2.45–2.74 Å, 0.0 μB, and metastable, as freeing carriers to a band gains 0.77 eV"}}, "charge_levels": {"about": "Transitions between the charges that count, in eV above the perfect crystal's valence edge, so with no shallow, hydrogen-like ones. HSE06 has only the charges that r²SCAN makes stable, or nearly so, in or near its gap, at the core or in the crystal. The core's are given only within the window in which the clean core stays neutral, as judged by the clean array's bands and by opening a bond to trap two carriers.", "r²SCAN": {"crystal's_gap": 1.81, "in_the_perfect_crystal": {"+2/0": 1.06}, "window": [0.69, 1.4], "at_the_core": {"+2/+1": 1.07, "+1/0": 1.23}, "binding_eV_with_the_Fermi_level_at_the_window's_ends": [1.12, 0.94]}, "HSE06": {"crystal's_gap": 2.09, "in_the_perfect_crystal": {"+2/0": 1.34}, "window": [0.86, 1.83], "at_the_core": {"+2/+1": 1.29, "+1/0": 1.49}, "binding_eV_with_the_Fermi_level_at_the_window's_ends": [1.17, 1.06]}}, "by_place": {"about": "r²SCAN's binding at each unlike place that it relaxed, with the charge +2 there and in the perfect crystal.", "columns": ["x from the core's middle (Å)", "y", "the clean site's volume (% over the crystal's)", "nearest atoms", "binding (eV)"], "rows": [[0.1, 0.7, 3.0, "4 As + 3 Al at 2.65–3.31 Å", 1.12], [-0.2, 0.8, -1.2, "2 Al + 2 As at 2.36–2.56 Å", 1.11], [0.4, 0.8, 1.3, "2 Al + 2 As at 2.36–2.58 Å", 1.1], [3.5, 0.2, 2.0, "4 As + 1 Al at 2.36–2.92 Å", 0.64]]}, "structures_in_r²SCAN": {"about": "Of the main states. Atoms are given in Å from the guest, with z along the line, and at the core y normal to {111}. The crystal's nearest neighbours are 2.46 Å apart. An interstitial's clean site is the six nearest atoms of the clean cell. A Löwdin charge depends on its basis, and suits only a comparison of the two places.", "clean_core": {"period_ang": 8.03, "in_8.03_ang_of_line": {"rings_of_3_4_5_or_7_atoms": {"5": 3}, "atoms_without_their_four_usual_neighbours": {"Al bonded to 1 Al and 3 As": 2}}, "shortest_and_longest_bonds_ang": {"Al–As": [2.41, 2.56], "Al–Al": [2.59, 2.59]}, "least_and_greatest_bond_angle_deg": [87, 128]}, "at_the_core": {"ang_from_the_core's_middle": 0.7, "side": "the extra half-plane's (compressed)", "clean_site's_Voronoi_volume_percent_over_the_crystal's": 3.0, "electron's_potential_energy_at_the_clean_site_over_the_far_atoms'_eV": 0.52, "nearest_atoms": "4 As + 3 Al at 2.65–3.31 Å", "host_atoms_that_moved_over_0.3_bonds": 0, "Lowdin_charge_e": 1.21, "moment_added_to_the_cell_muB": 0.0, "charge_correction_eV": 0.28, "atoms": ["Zn 0.00 0.00 0.00", "As 1.85 -1.12 1.53", "As -1.92 -1.11 -1.49", "Al 0.06 -0.08 -2.82", "Al -0.12 -0.08 2.86", "As 0.03 2.24 -1.87", "As -0.05 2.26 2.04", "Al -1.22 3.08 0.09", "Al 3.29 -0.31 -0.36", "Al -3.33 -0.30 0.40", "As 2.17 -1.20 -2.37", "As -2.23 -1.20 2.40", "As 3.42 2.14 -0.12", "As -3.45 2.15 0.26", "Al 1.74 -3.62 1.22", "Al -1.81 -3.59 -1.22", "Al 2.28 3.02 1.89", "Al 2.33 3.02 -2.11"]}, "in_the_perfect_crystal": {"nearest_atoms": "4 As + 6 Al at 2.49–2.96 Å", "host_atoms_that_moved_over_0.3_bonds": 0, "Lowdin_charge_e": 1.39, "moment_added_to_the_cell_muB": 0.0, "charge_correction_eV": 0.28, "atoms": ["Zn 0.00 0.00 0.00", "As 2.34 0.83 0.00", "As -0.01 -2.49 0.00", "As -1.18 0.83 -2.03", "As -1.18 0.83 2.04", "Al 2.41 -1.70 0.01", "Al 1.20 1.71 -2.08", "Al -1.21 -1.70 -2.08", "Al 1.20 1.71 2.09", "Al -1.21 -1.70 2.09", "Al -2.42 1.71 0.01"]}}, "run_times": ["r²SCAN relaxation of the host alone in the dipole's cell, with a search for lower electronic states, in our DFT code (576 atoms): 28 s on one H100.", "a search of a defect's sites and shapes, with the learned potential PET-MAD, 2 runs (576 atoms): 361 to 417 s each on 16 vCPUs (AMD EPYC).", "r²SCAN relaxation of the defect in the dipole's cell, with a search for lower electronic states, in our DFT code, 20 runs (577 atoms): 30 to 228 s each on one H100.", "relaxations with a learned potential, and not DFT, 14 runs (577 atoms): 6 to 20 s each on one shared H100.", "HSE06 single point of the defect in the dipole's cell, with a search for lower electronic states, in our DFT code, 3 runs (577 atoms): 51 to 54 s each on one H100.", "HSE06 single point of the host alone in the dipole's cell, with a search for lower electronic states, in our DFT code (576 atoms): 48 s on one H100.", "r²SCAN relaxation of carriers that the clean core traps, in the dipole's cell, with a search for lower electronic states, in our DFT code, 2 runs (576 atoms): 27 to 141 s each on one H100.", "HSE06 single point of carriers that the clean core traps, in the dipole's cell, with a search for lower electronic states, in our DFT code (576 atoms): 49 s on one H100.", "dielectric-dependent r²SCAN hybrid single point of the defect in the dipole's cell, with a search for lower electronic states, in our DFT code (577 atoms): 68 s on one H100.", "dielectric-dependent r²SCAN hybrid single point of the host alone in the dipole's cell, with a search for lower electronic states, in our DFT code (576 atoms): 67 s on one H100.", "r²SCAN relaxation of the host alone in the perfect supercell, with a search for lower electronic states, in our DFT code (576 atoms): 24 s on one H100.", "r²SCAN relaxation of the defect in the perfect supercell, with a search for lower electronic states, in our DFT code, 16 runs (577 atoms): 27 to 56 s each on one H100.", "HSE06 single point of the defect in the perfect supercell, with a search for lower electronic states, in our DFT code, 3 runs (577 atoms): 49 to 51 s each on one H100.", "HSE06 single point of the host alone in the perfect supercell, with a search for lower electronic states, in our DFT code (576 atoms): 50 s on one H100.", "dielectric-dependent r²SCAN hybrid single point of the defect in the perfect supercell, with a search for lower electronic states, in our DFT code (577 atoms): 69 s on one H100.", "dielectric-dependent r²SCAN hybrid single point of the host alone in the perfect supercell, with a search for lower electronic states, in our DFT code (576 atoms): 72 s on one H100."]}